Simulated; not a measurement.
{"formula": "Rh2HfGe", "space_group": "I4/mmm", "property": "orbital make-up of the electronic states", "method": {"name": "r²SCAN, with Löwdin's projections of the states", "program": "our DFT code", "known_error": "In our tests on 61 crystals, our DFT code and VASP agreed within 0.05 eV on a centre and 1 point on a share nine times in ten, but another choice of orbitals often changes a share by 10 to 60% of itself, and typically moves a centre by 0.1 eV, or by 0.3 for an early metal's d and 0.7 for a metal's p."}, "notes": ["Our DFT code projects the states on free atoms' orbitals, made orthogonal by Löwdin's method, and our own script averages over energy, so counts and shares are approximate.", "A shell's centre is the mean energy of the middle 80% of its filled states, over all its element's atoms, and its marks are the means around their 10% and 90% points. Its count includes its share of the bonds, so a formally empty shell has one too.", "Energies are from the Fermi level, and states are counted down to −12 eV, or −17 for Hf 5d, Ge 4s and Ge 4p. A shell may have gaps between its marks, so its centre is a mean and needn't be a level. Weight in a distant band can pull a mark far out, and the centre too.", "Densities of states are of both spins, and are converged to about 5%, except beside narrow peaks and in dips. Those at the Fermi level are averaged over about 0.1 eV, so beside a steep edge they take in its tail.", "The rest of the states lies in shells that aren't named, such as most elements' outer s, or in no orbital, as between the atoms. Most metals' empty p shells aren't projected on, so their neighbours' counts and shares take in part of that weight.", "These states are calculated without spin–orbit coupling, which would split Hf 5d."], "caution": "The crystal's structure or ground state is in some doubt; see the notes after the results.", "values": {"filled_shells": {"Rh 4d": {"electrons_per_atom": 8.3, "centre_eV": -3.28, "lower_mark_eV": -5.3, "upper_mark_eV": -1.7}, "Hf 5d": {"electrons_per_atom": 3.0, "centre_eV": -3.64, "lower_mark_eV": -7.2, "upper_mark_eV": -1.2}, "Ge 4s": {"electrons_per_atom": 1.3, "centre_eV": -10.04, "lower_mark_eV": -11.0, "upper_mark_eV": -4.4}, "Ge 4p": {"electrons_per_atom": 2.9, "centre_eV": -4.49, "lower_mark_eV": -6.5, "upper_mark_eV": -1.3}}, "states_at_the_fermi_level_per_eV_per_atom": 0.21, "mean_states_per_eV_per_atom_in_ranges_from_the_fermi_level": {"−1.5 to 0 eV": 0.33, "−0.3 to 0 eV": 0.16, "0 to 0.3 eV": 0.72, "0 to 1.5 eV": 0.52}, "shares_at_the_fermi_level_percent": {"Rh 4d": 50, "Hf 5d": 24, "Ge 4p": 20, "Ge 4s": 1, "the rest": 5}, "states_at_the_fermi_level_per_eV_per_atom_of_its_element": {"Rh 4d": 0.21, "Hf 5d": 0.2, "Ge 4s": 0.007, "Ge 4p": 0.16}}, "structure": {"cell": {"a": 4.058, "c": 7.434}, "sites": [["Rh", "4d", 0, 0.5, 0.25], ["Hf", "2a", 0, 0, 0], ["Ge", "2b", 0, 0, 0.5]], "relaxed_in": "r²SCAN", "starting_structure": "a calculated one from the Alexandria database"}, "ground_state": {"method": "r²SCAN", "program": "our DFT code", "energy_above_hull_meV_per_atom": 69, "magnetic_order": "none"}, "notes_on_the_results": {"notes": ["Within 1.5 eV of the Fermi level the density of states, per eV and atom and averaged over about 0.1 eV, is highest (1.12) at +0.30 eV. It stays above half of that from +0.12 to +0.53 eV. Within 1.5 eV of the Fermi level it is lowest (0.090) at +1.00 eV.", "The remaining notes are on the crystal's structure and ground state.", "Another structure of this formula, one from OQMD in space group Cmcm, lies 21 meV per atom below the crystal."]}, "run_times": {"this_property": ["Our DFT code, r²SCAN single point with density of states (4 atoms, 10×10×10 k-mesh, 18×18×18 k-mesh for the density of states): 28 s on 4 vCPUs (AMD EPYC)."]}}